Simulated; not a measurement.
{"formula": "K3Pr2AcS6", "space_group": "C2/m", "property": "effective masses", "method": {"name": "r²SCAN+rVV10 without spin–orbit coupling or phonons, as the bare bands' conductivity masses, averaged over each edge's carriers at 300 K", "program": "Our DFT code and BoltzTraP2 26.3.1", "known_error": "We have no test with 4f electrons in the core, and in our tests against HSE06 with spin–orbit coupling, r²SCAN's mean masses were 8% off for the electrons of 12 semiconductors and 13% off for the holes of nine, which were mostly too light."}, "notes": ["A carrier's mass is the harmonic mean over directions.", "The distance to the next band is the least at one k-point, among the states within 0.1 eV of the edge.", "Spin–orbit coupling on its heavy atoms can change the masses markedly.", "Real 4f levels, which are left out, can lie within the gap, and then take the place of a band edge.", "Coordinates of k are in the reciprocal axes of the conventional cell.", "The remaining notes are on the crystal's structure and ground state.", "Pr is calculated as trivalent, with its 4f electrons held in the core, so their moment and levels are left out. Its PAW file is pslibrary's, regenerated with an added f projector that was set by agreement with VASP.", "The gap in r²SCAN+rVV10 is usually too narrow, but the 4f levels that are left out, above all Pr's and Tb's, can really lie inside a wide gap, and make the real one narrower still.", "The ground state's values with spin–orbit coupling are our DFT code's without it, plus the changes that VASP finds in r²SCAN, since our DFT code can't add it with our PAW files that hold 4f electrons in the core."], "values": {"electron_mass_mₑ": 0.59, "electron_masses_by_direction_mₑ": {"along b": 0.53, "at 9° from the normal to the bc plane": 0.56, "at 9° from c": 0.71}, "electron_density_of_states_mass_mₑ": 1.3, "effective_density_of_conduction_states_at_300_K_per_cm3": 3.6e+19, "conduction_bottom_at": "zone-boundary point k = (0, 1, 0)", "distance_to_the_next_conduction_band_eV": 0.4, "hole_mass_mₑ": 1.4, "hole_masses_by_direction_mₑ": {"along a": 1.1, "along b": 1.1, "normal to the ab plane": 3.3}, "hole_density_of_states_mass_mₑ": 2.2, "effective_density_of_valence_states_at_300_K_per_cm3": 8e+19, "valence_top_at": "Γ", "distance_to_the_next_valence_band_eV": 0.0}, "structure": {"cell": {"a": 7.405, "b": 12.826, "c": 7.698, "beta": 108.72}, "sites": [["K", "2a", 0, 0, 0], ["K", "4g", 0, 0.3338, 0], ["Pr", "4h", 0, 0.1667, 0.5], ["Ac", "2d", 0, 0.5, 0.5], ["S", "4i", 0.2289, 0, 0.7146], ["S", "8j", 0.2428, 0.3287, 0.7142]], "relaxed_in": "r²SCAN+rVV10", "starting_structure": "a calculated one from the Alexandria database"}, "ground_state": {"method": "r²SCAN+rVV10", "program": "our DFT code", "energy_above_hull_meV_per_atom": 4, "magnetic_order_without_4f_moments": "none"}, "notes_on_the_results": {"notes": ["Two bands meet at the valence top, to within 5 meV."]}, "run_times": {"this_property": ["Our DFT code, r²SCAN+rVV10 single point with band energies, 6 runs (12 atoms, 3×3×3 k-mesh): from 15 s to 46 s (both of those: bands at 320 k-points) on 16 vCPUs, summing to 3.1 min.", "BoltzTraP2, band interpolation and Boltzmann transport (12 atoms, 9 bands, 698 irreducible k-points): 33 s on 4 vCPUs (Intel Xeon).", "Together these used 51 vCPU-minutes."]}}